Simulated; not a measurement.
{"formula": "PbSe2", "space_group": "I4/mcm", "property": "Seebeck coefficient against doping and temperature", "of": {"carriers": "holes"}, "method": {"name": "Boltzmann equation at a constant relaxation time, on HSE06's bands with spin–orbit coupling, as our own script fitted them to its levels and r²SCAN's", "program": "The DFT code and BoltzTraP2 26.3.1", "known_error": "In our tests on five undoped semimetals at 300 K, it had the wrong sign in two, and missed the measured coefficients by 8 to 79 μV/K, while it gave another, Fe₂VAl, a false gap of about 1 eV. In later tests with the DFT code on ScAs and WSi₂, whose bands overlap by over 1 eV, it had the right signs, and missed their small coefficients by up to 7 μV/K. Our only test on a doped crystal whose bands overlap by over 0.1 eV in r²SCAN was Cu₃SbSe₄, which is really a semiconductor, and there it missed measured coefficients by up to 370 μV/K."}, "notes": ["BoltzTraP2 interpolated the bands from 269 k-points that symmetry leaves distinct, and misses further points near the edges by about 1 meV.", "Each mass is that of one parabolic band with as many holes and the same conductivity or Seebeck coefficient. Those are of the holes alone, and count the undoped crystal's own among them.", "The values without an axis are for grains of all orientations side by side.", "While one sign of carrier conducts, the coefficient depends on how the relaxation time changes with energy, and not on its length. The second set of values has scattering in proportion to the density of states, which in doped crystals missed measurements by more, nearly always falling short, and sometimes had the wrong sign. Among undoped semimetals it had the measured sign in CoSi, NbP, NbAs, TaAs and ScAs, but on r²SCAN's bands not in Fe₂VAl.", "Doping only moves the Fermi level in the static crystal's bands, which is crude at 10²¹ per cm³. Phonon drag and polarons are left out, and whether the crystal can be so doped or so heated isn't calculated."], "caution": "Some of these results are doubtful; see the notes after them.", "structure": {"cell": {"a": 6.445, "c": 7.728}, "sites": [["Pb", "4a", 0, 0, 0.25], ["Se", "8h", 0.1303, 0.6303, 0]], "relaxed_in": "r²SCAN+rVV10", "starting_structure": "a calculated one from the Materials Project"}, "values": {"net_doping_per_cm3": [1e+18, 1e+19, 1e+20, 1e+21], "seebeck_coefficient_microvolt_per_K": {"300 K": [-39, 8, 76, 24], "600 K": [-47, -12, 123, 52], "900 K": [-44, -23, 120, 78]}, "seebeck_coefficient_with_scattering_by_density_of_states_microvolt_per_K": {"300 K": [20, 32, -40, 8], "600 K": [-14, -10, -40, 13], "900 K": [-36, -35, -33, 14]}, "seebeck_coefficient_by_axis_microvolt_per_K": {"a": {"300 K": [-66, -14, 95, 25], "600 K": [-60, -19, 149, 52], "900 K": [-40, -17, 143, 78]}, "c": {"300 K": [3, 34, 29, 22], "600 K": [-23, 0, 56, 50], "900 K": [-52, -38, 54, 79]}}, "conductivity_over_relaxation_time_1e18_per_ohm_m_s": {"300 K": [3.1, 3.0, 8.7, 65], "600 K": [4.9, 4.7, 8.9, 63], "900 K": [8.0, 7.7, 10, 59]}, "conductivity_over_relaxation_time_by_axis_1e18_per_ohm_m_s": {"a": {"300 K": [2.9, 2.4, 9.2, 85], "600 K": [4.8, 4.5, 9.7, 81], "900 K": [8.4, 8.1, 11, 76]}, "c": {"300 K": [3.6, 4.1, 7.6, 26], "600 K": [5.2, 5.2, 7.5, 26], "900 K": [7.2, 7.0, 7.7, 26]}}, "undoped_seebeck_coefficient_microvolt_per_K": {"300 K": -43, "600 K": -50, "900 K": -46}, "undoped_seebeck_coefficient_with_scattering_by_density_of_states_microvolt_per_K": {"300 K": 17, "600 K": -15, "900 K": -37}, "undoped_seebeck_coefficient_by_axis_microvolt_per_K": {"a": {"300 K": -69, "600 K": -64, "900 K": -42}, "c": {"300 K": -1, "600 K": -26, "900 K": -53}}, "undoped_conductivity_over_relaxation_time_1e18_per_ohm_m_s": {"300 K": 3.2, "600 K": 5.0, "900 K": 8.0}, "undoped_conductivity_over_relaxation_time_by_axis_1e18_per_ohm_m_s": {"a": {"300 K": 3.0, "600 K": 4.9, "900 K": 8.4}, "c": {"300 K": 3.6, "600 K": 5.2, "900 K": 7.2}}, "undoped_carriers_of_each_sign_per_cm3": {"300 K": 7.6e+18, "600 K": 1.5e+19, "900 K": 2.9e+19}, "fermi_level_below_the_valence_band_top_eV": {"300 K": [0.08, 0.12, 0.27, 0.56], "600 K": [0.09, 0.11, 0.24, 0.55], "900 K": [0.07, 0.09, 0.2, 0.53]}, "conductivity_mass_in_electron_masses": {"300 K": [0.15, 0.15, 0.32, 0.43], "600 K": [0.21, 0.22, 0.33, 0.45], "900 K": [0.28, 0.29, 0.35, 0.48]}, "seebeck_mass_in_electron_masses": {"300 K": [0.16, 0.15, 0.56, 0.81], "600 K": [0.24, 0.26, 0.57, 0.87], "900 K": [0.43, 0.45, 0.63, 0.91]}, "highest_power_factor_over_relaxation_time_1e10_W_per_m_K2_s": {"300 K": 8.5, "600 K": 25, "900 K": 42}, "doping_at_that_power_factor_per_cm3": {"300 K": 4e+20, "600 K": 4e+20, "900 K": 5e+20}, "seebeck_coefficient_at_that_power_factor_microvolt_per_K": {"300 K": 57, "600 K": 97, "900 K": 112}, "with_a_coefficient_of_at_least_100_microvolt_per_K": {"highest_power_factor_over_relaxation_time_1e10_W_per_m_K2_s": {"600 K": 25}, "doping_at_that_power_factor_per_cm3": {"600 K": 3e+20}, "seebeck_coefficient_at_that_power_factor_microvolt_per_K": {"600 K": 101}}, "overlap_of_these_bands_eV": 0.11}, "ground_state": {"method": "r²SCAN+rVV10", "program": "dft", "energy_above_hull_meV_per_atom": 30, "magnetic_order": "none"}, "notes_on_the_results": {"notes": ["The bands are r²SCAN's, corrected by a fit to HSE06's own levels at 61 k-points. Near the edges the fit misses a point that is left out of it by about 7 meV, on average.", "The bands have an overlap of 0.11 eV, against an overlap of 0.22 eV in r²SCAN with spin–orbit coupling. A narrow gap or an overlap can change much with the method, and these results with it. HSE06 was made self-consistent on a thin k-mesh, which can widen a narrow gap by about 0.05 eV.", "Within 0.3 eV of their top, the valence bands have maxima at the zone-boundary point k = (0, 0, 1) (one valley) and at the zone-boundary point k = (0, 0, 1) (one valley, 0.22 eV lower). Here k is in the reciprocal axes of the conventional cell. Valleys with a barrier of under 15 meV between them count as one.", "If the real crystal has a gap, even HSE06 may leave it too narrow or closed, since the structure was relaxed without one, which can move the bonds that set it.", "The undoped crystal's own electrons and holes change the coefficient by 10 μV/K or more up to 10¹⁹ per cm³ at 300 K, up to 10²⁰ at 600 K and up to 10²⁰ at 900 K, and the second set's often at heavier doping and lower temperature too. Those values, of which some even have their sign reversed, hang on the overlap, and on giving electrons and holes the same relaxation time.", "The undoped values hang on the overlap, and the coefficient above all on the assumption that electrons and holes have the same relaxation time. At 300 K the two sets disagree even in its sign, so the bands alone don't settle it.", "The highest power factor is sought among the dopings of 10¹⁷ to 10²¹ per cm³ that give the coefficient the carriers' own sign, and leave the Fermi level within 0.5 eV of the overlap. At 300 and 600 K its coefficient is under 100 μV/K in size, so the carriers' own conduction of heat would leave a poor thermoelectric.", "The remaining notes are on the crystal's structure and ground state.", "The ground state's bands, in r²SCAN+rVV10, touch or overlap only slightly, and that functional can close a real gap."]}, "run_times": {"this_property": ["r²SCAN single point, 3 runs (6 atoms): from 5 s (75 k-points) to 10 s (576 k-points) on 4 vCPUs (AMD EPYC), summing to 21 s.", "r²SCAN single point with band energies, 3 runs (6 atoms, 128 k-points): from 8 s (bands at 28 k-points) to 11 s (bands at 95 k-points) on 4 vCPUs (AMD EPYC), summing to 27 s.", "r²SCAN single point with band energies (6 atoms, 128 k-points, bands at 427 k-points): 12 s on 16 vCPUs (AMD EPYC).", "r²SCAN+SOC single point with band energies, 5 runs (6 atoms, 5×5×5 k-mesh): from 8 s (bands at 36 k-points) to 16 s (bands at 137 k-points) on 16 vCPUs (AMD EPYC), summing to 60 s.", "r²SCAN+SOC single point with band energies (6 atoms, 5×5×5 k-mesh, bands at 6 k-points): 13 s on 4 vCPUs (AMD EPYC).", "Gaussian-process model of a hybrid's correction to the bands, 4 runs: 1 to 2 s each on 4 vCPUs (AMD EPYC), summing to 6 s.", "HSE06+SOC single point with band energies, 3 runs (6 atoms, 3×3×3 k-mesh, light settings): from 53 s (bands at 17 k-points) to 74 s (bands at 21 k-points) on 16 vCPUs (AMD EPYC), summing to 3.1 min.", "BoltzTraP2, band interpolation and Boltzmann transport (6 atoms, 5 bands, 269 irreducible k-points): 10 s on 4 vCPUs (AMD EPYC).", "BoltzTraP2, band interpolation and search for valleys (6 atoms, 5 bands, 269 irreducible k-points): 9 s on 4 vCPUs (AMD EPYC).", "Together these used 74 vCPU-minutes."]}}